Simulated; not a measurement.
{"film": "Mo", "face": "Mo(321)", "precursor": "MoF6", "co_reactants": ["Si2H6"], "about": "A calculated cycle of thermal atomic layer deposition (ALD), in growth on one face of the film itself, so it says nothing of nucleation on another material. Its values are calculated, and use a measurement only where they say so. The precursor and the process may never have been tried, and volatility wasn't calculated. * marks an adsorbed species, (g) a gas and (s) a solid. Formulas show which atoms are joined, and no multiple bonds.", "caveat": "In rev-vdW-DF2's tests of this slab with Cl, CO and an adatom, a finer k-mesh than the energies' moved an energy of adsorption by up to 0.02 eV (0.9%), a wider cell (where the site was the same) by 0.010 eV (0.5%), and more held layers by 0.007 eV (0.4%), where the percentages are of those energies' mean size.", "series": ["Thermal ALD on Mo(321) with Si2H6, in which the metal's precursor changes", "Thermal ALD on Mo(321) from MoF6, in which the co-reactant changes", "Thermal ALD from MoF6 and Si2H6, in which the film or its face changes"], "conditions": "MoF6 at 10 Pa for 2 s, then Si2H6 at 100 Pa for 10 s, each followed by 5 s in vacuum.", "method": {"slab": "The slab was cut from the crystal at rev-vdW-DF2's lattice (a = 3.149 Å), and is 8.2 Å thick, with its lowest 45% of atoms held. It has narrow (110) terraces, between close-packed steps.", "dft": "Plane-wave PAW DFT in our DFT code. Each adsorbed fragment and each step was calculated alone on a slab about 11 to 14 Å wide. Learned potentials proposed poses and paths, and rev-vdW-DF2 gave the structures and the adsorbates' harmonic vibrations. r²SCAN+rVV10, optB88-vdW and RPBE are single points on those. optB88-vdW is close kin to rev-vdW-DF2, so their agreement shows little. RPBE has no dispersion, and can leave a molecule unbound on those structures, which acts as a false barrier to its landing, so its kinetics means little for bulky precursors.", "network": "The steps were listed by rule: the loss of each ligand, the scissions of small fragments, chosen transfers of H and of ligands, and the ways to volatile products. A step outside that list may be faster. A metal complex or silane that any of our cycles doses is taken only in the pose in which it lands, even where a step makes it on the face. Some have a form that is lower by 0.2 to about 2 eV, so such a step can be far too slow.", "rates": "Harmonic transition-state theory, on the adsorbates' own modes less a saddle's lowest, with those under 50 cm⁻¹ raised to that, and ideal gases with their full entropy. There's no tunnelling, and equivalent paths count once. Diffusion and a molecule's landing in its adsorbed state are assumed to have no barrier. An atom joins or leaves a solid, with no barrier, as a bare adatom. On a flat face a lone one usually lies well above the solid, so the last ligand may leave more easily at a real step or island. A metal atom can also do so with one of the face's O, as at a kink, and in a further run with one halogen. Either can give etching, which may or may not be real. Where DFT's layers of a compound film's own elements, or of Al or Zn, gather into islands, atoms also pass straight between those and the solids, which can speed etching as well as growth, though a step's values are a lone adatom's. Other atoms first have to leave theirs.", "simulation": "Our own mean-field rate equations, with 15 sites a nm² and nothing fitted to measurements, ran from the clean face for up to 100 cycles. Residues can go on building up for thousands, so even a growth that isn't marked as still changing may later fall, or stop. By-products never return, one with a metal, Si or B but no C or H leaves no faster than its vapour pressure in that functional allows (where it isn't also a reactant, and the calculated solids and 100 Pa of O2 can make it up; RPBE's is often many powers of ten above the others', and can give false etching), and the face keeps its structure. In a cycle, residues stay on top and block the face, and a solid that their chemical potentials favour is only noted. The precursor was also run by itself, on the steps that all its cycles on this face share, and once more with its metal's carbides, nitrides, oxides and phosphides free to grow and one atomic layer of the film within reach. Any carbon of its own can also become graphite, with no barrier, in a third such run, and in no other. In those three its own O, and its N except on a nitride, are crowded as its other fragments are. No other solid has a surface of its own, so the model can miss the growth of an oxide that ends a real window. The cycles ended sooner only where they repeated exactly, or were very slow to integrate. Any others are marked as still changing if their deposit varied by over 5% plus 0.005 atoms a nm² in the last 30, unless they swing. A swing's mean can depend on the time steps. Si or B that nothing takes up stays adsorbed, so its dose limits itself by assumption. Bare foreign adatoms that are under 1e-20 a site name no solid, unless the face also holds islands of them, or bare carbon chains.", "crowding": "A fragment's binding weakens as in DFT's layers of it, or of one with the same two or more atoms other than H, and steeply beyond the densest, which a small cell can make too sharp for a large ligand. Any other, and NH3, is raised by the layer's spreading pressure times its van der Waals footprint, and if it's volatile by at most its binding. Any attraction in DFT's layers is left out, unless single atoms gather into islands. A gas with a calculated vapour pressure counts as volatile above 1e-4 Pa, a sharp switch that can itself start or stop the growth. Only this cycle's own layers lend their curves, so another cycle on this face may crowd the same fragment differently. A molecule that may lie on top of the layer takes almost no room, so one that evaporates slowly can pile up past a layer. A metal complex's saddle is raised as its reactants are, and any other by the mean of its two sides. There are no hydrogen bonds between unlike species, so NH3 and H2O are hindered too much. In 5678 of our rev-vdW-DF2 calculations of a fragment or a saddle in a layer of another, made after this rule was chosen, the mean rise was 0.52 eV, and 0.80 eV by this rule, whose mean error was 0.50 eV (77% of the rises' mean size). 40% of those layers were of O, CO, Cl or F, and 75% on pure metals. A full layer can jam, since a step's products need their whole size in it, which can give a false lack of growth. Growth can be very sensitive to those sizes: making one residue 7% smaller cut one cycle's a hundredfold, and giving fragments that differ only in H their own sizes, in place of one, moved some onsets by over 200 K, in several functionals alike. The model also assumes that H crowds only H, that bare metal atoms crowd only each other, that a co-reactant's own O, N, halogen, Si, B, Al or Zn species crowd only each other (but for O beside a halide or oxide precursor), and that all the rest crowd each other. In DFT's layers those groups do crowd each other. The assumption stands in for a real layer's defects and for reactions on top of it, so the groups' amounts can add up to more than a real face holds. One further run has a single group."}, "checks_against_measurements": ["This model missed our pass mark against published processes (70% of each outcome right, and temperatures within 50 K, better than guessing their median and 75% in order). So did an earlier version, whose cases guided its changes. It ran at its own doses, on flat faces, and is fitted to no case, but wasn't built blind to any. Growth counted, self-limited or not, at any temperature that the paper tried, unless one foreign solid stayed favoured. The figures are rev-vdW-DF2's. Its new cases are too few for a pass. Of 6 processes that grew the metal, it grew it in 3, but all of those are just old cases with one more dose. In 6 that grew an oxide or a nitride, it grew no metal, but nothing else either. For 7 precursors, its temperatures of decomposition were a mean 219 K from the published ones (42% of the absolute temperature; +162 K with its sign), or 120 K (23%; +40 K) if their carbon can become graphite, against 85 K for guessing their median. Many of the published ones are only upper bounds, and one is disputed. On the old cases, which are no test of the changes, it grew the metal in 19 of the 24 that did (RPBE in 4, and rev-vdW-DF2 in 2 if every adsorbate crowds every other), and wrongly in 3 of the 11 that didn't. It was off by 78 K (16%; +58 K) in 18 lowest reported temperatures of growth, against 47 K for guessing, and by 267 K (50%; +255 K) in 8 of decomposition, or 126 K (24%; +37 K) with graphite, against 86 K. Temperatures outside 50 to 650 °C count as those ends, and without graphite 9 of the 15 precursors didn't decompose below 650 °C. Most of the processes that grew the metal burn the ligands of Ru, Rh or Ir, and none confirms the model's growth from a chloride, or of a silicide or an aluminide.", "Against the tabulated enthalpies of 26 whole reactions of 12 precursors (halides, carbonyls and RuO₄), for each molecule of precursor, the mean absolute error was 1.57 eV (47% of the mean size) in rev-vdW-DF2, 1.59 (47%) in r²SCAN+rVV10, 1.94 (57%) in optB88-vdW and 1.76 (52%) in RPBE. Every one was too far uphill in every method, so the methods' spread doesn't show this error. VASP repeated three of them in all but RPBE, and was a further 0.05 to 0.36 eV uphill (2% to 13% of the error). In rev-vdW-DF2, 93 differences between them of over 0.3 eV (5.1 on average) were 15% off, and 95% had the right sign. So rev-vdW-DF2 missed our pass mark (0.5 eV and 15%). For 3 that burn two precursors' ligands, the mean absolute error was 5.53 eV (8.9% of the mean size) in rev-vdW-DF2, 4.46 (7.1%) in r²SCAN+rVV10, 5.67 (9.1%) in optB88-vdW and 4.88 (7.8%) in RPBE. So rev-vdW-DF2 missed our pass mark (the same).", "Against 15 barriers of small molecules on Ru, Rh, Ir and NiAl, derived from measurements (three are those of functionals that match molecular beams, one of them RPBE), the mean absolute error was 0.41 eV (46% of the mean size) in rev-vdW-DF2, 0.50 (55%) in r²SCAN+rVV10, 0.35 (39%) in optB88-vdW and 0.16 (18%) in RPBE. On average rev-vdW-DF2 put the 7 from the gas 0.56 eV (77%) too low, the 5 splittings on the surface 0.29 eV (31%) too low and the 3 recombinations 0.28 eV (22%) too high. In rev-vdW-DF2, 29 differences between them of over 0.2 eV (0.87 on average) were 58% off, and 86% had the right sign. So rev-vdW-DF2 missed our pass mark (0.2 eV and 25%, with differences under 50% off and 85% right in sign). RPBE met it. Trends between faces are barely tested. No measured case had a halogen, a precursor or a large ligand, or was on Mo or a silicide.", "Against 9 binding energies of H, O and small molecules on Ru, Rh and Ir, derived from measurements, the mean absolute error was 0.33 eV (29% of the mean size) in rev-vdW-DF2, 0.49 (43%) in r²SCAN+rVV10, 0.33 (29%) in optB88-vdW and 0.29 (25%) in RPBE. In rev-vdW-DF2, all of them were too strong. RPBE's error is mostly that of NH₃ and two alkanes, which it binds too weakly or not at all. In rev-vdW-DF2, 7 differences between them of over 0.2 eV (0.61 on average) were 25% off, and 100% had the right sign. So rev-vdW-DF2 missed our pass mark (0.2 eV and 25%, with differences under 50% off and 85% right in sign). Trends between faces are barely tested. No measured case had a halogen, a precursor or a large ligand, or was on Mo or a compound."], "this_network": {"fragments": 30, "steps": {"with a saddle": 27, "with no saddle on their lowest proposed path": 1, "with an estimated top": 6, "dropped, since a fragment of theirs falls apart by itself": 5, "left out for want of a value": 1}, "layers": 6, "left_out": ["SiF* + H* → HF* + Si*"]}, "how_steps_are_given": "Each functional's list is the reaction energy and the barrier (electronic, in eV), and log10 of the rate constant per second at 200, 300 and 400 °C. All are for the bare face, and count from reactants that lie apart, so crowding changes them. A rate is the constant times each reactant's coverage, and a landing's is for one site at its dose's pressure. The bonds and the prefactor are rev-vdW-DF2's, and the prefactor goes with the electronic barrier at 300 °C. The lists of fastest steps rank only scissions, chosen transfers and desorption, and not additions or most other reverse steps, which may be faster.", "cycle": {"simulation": "rev-vdW-DF2's at 225 °C", "outcome": "self-limited growth", "its last cycle's balance for each Mo atom, to two figures, without traces but with side reactions, which an endless supply of gas can make huge": "2.1 MoF6(g) + 1.1 Si2H6(g) → Mo(s) + 1.1 MoF5(g) + 1.2 SiF4(g) + 0.22 SiHF3(g) + 0.83 SiF2(g) + 3.3 H2(g)", "doubt": "For its gases to leave at 225 °C, the model's crowding has to weaken their binding: MoF5's by at least 2.7 eV and SiF2's by at least 1.1 eV. On a real face they may stay, or react in another way.", "route": "One closed route along that cycle's net flows, for one unit of Mo. Others run beside it, so its net reaction needn't be the balance.", "net": {"reaction": "MoF6(g) + 3/4 Si2H6(g) → Mo(s) + 3/2 SiF4(g) + 9/4 H2(g)", "electronic energy, and free energy at 200, 300 and 400 °C with each gas at 1 bar, in eV": {"rev-vdW-DF2": [-6.37, -7.41, -7.61, -7.81], "r²SCAN+rVV10": [-6.85, -7.89, -8.09, -8.3], "optB88-vdW": [-6.26, -7.3, -7.5, -7.7], "RPBE": [-5.9, -6.94, -7.14, -7.34]}, "agreement": "The functionals agree on the sign at 300 °C, where they differ by up to 0.95 eV, or 13% of its mean size.", "by_other_methods": {"about": "Enthalpy at 298 K, partly from measurement. The gases and the solid's free atoms are in each method, in Gaussians, with rev-vdW-DF2's vibrations. The atoms condense by their elements' measured enthalpies of sublimation (CRC Handbook, 2000), and a compound forms from its elements in rev-vdW-DF2. It has no spin–orbit coupling, whose lowering of a heavy atom would put deposition further downhill. No rate or simulation uses it. Against the tabulated enthalpies of 12 reductions of gaseous halides and oxides by H₂, the mean absolute error was 0.46 eV (20% of the mean size) in ωB97M-V, 0.55 (23%) in ωB97M(2) and 0.35 (15%) in CCSD(T). So ωB97M-V missed our pass mark (0.5 eV and 15%). On the 26 reactions by which the slabs' methods were checked, the mean absolute error was 0.72 eV (21% of the mean size) in ωB97M-V, 0.85 (25%) in ωB97M(2) and 0.32 (9.4%) in CCSD(T). On the 3 that burn ligands, the mean absolute error was 1.68 eV (2.7% of the mean size) in ωB97M-V, 1.68 (2.7%) in ωB97M(2) and 0.32 (2.1%) in CCSD(T) (on the 1 that gave a value). No scored case had Rh or Ir.", "enthalpy_at_25_°C_eV": {"CCSD(T)": -9.41, "ωB97M-V": -8.82, "ωB97M(2)": -8.37}}}, "doses": [{"dose": "MoF6", "sum": "MoF6(g) + 3/2 Si* → Mo(s) + 3/2 SiF4(g)", "steps": [{"step": "MoF6(g) → MoF4* + 2 F*", "note": "No minimum was found for MoF6*, whose pieces stand for it.", "rev-vdW-DF2": [-7.3, 0.0, 3.7, 3.7, 3.7], "r²SCAN+rVV10": [-8.26, 0.0, 3.7, 3.7, 3.7], "optB88-vdW": [-7.39, 0.0, 3.7, 3.7, 3.7], "RPBE": [-5.86, 0.0, 3.7, 3.7, 3.7]}, {"step": "MoF4* → MoF3* + F*", "rev-vdW-DF2": [-0.69, 0.13, 11.6, 11.9, 12.1], "r²SCAN+rVV10": [-0.74, 0.17, 11.2, 11.5, 11.8], "optB88-vdW": [-0.68, 0.14, 11.6, 11.9, 12.0], "RPBE": [-0.84, 0.04, 12.7, 12.7, 12.8], "bonds_at_the_saddle": "Mo–F 2.57 Å", "log10_prefactor": 13.1}, {"step": "MoF3* → MoF2* + F*", "rev-vdW-DF2": [-0.69, 0.1, 12.1, 12.3, 12.5], "r²SCAN+rVV10": [-0.73, 0.13, 11.8, 12.1, 12.2], "optB88-vdW": [-0.69, 0.1, 12.2, 12.4, 12.5], "RPBE": [-0.75, 0.01, 13.0, 13.1, 13.1], "bonds_at_the_saddle": "Mo–F 2.86 Å", "log10_prefactor": 13.2}, {"step": "MoF2* → MoF* + F*", "rev-vdW-DF2": [-0.66, 0.02, 12.5, 12.6, 12.6], "r²SCAN+rVV10": [-0.66, 0.0, 12.9, 12.9, 12.9], "optB88-vdW": [-0.65, 0.03, 12.5, 12.5, 12.5], "RPBE": [-0.87, 0.0, 13.0, 13.1, 13.1], "bonds_at_the_saddle": "Mo–F 2.54 Å", "log10_prefactor": 12.7}, {"step": "MoF* → Mo* + F*", "rev-vdW-DF2": [-0.21, 0.36, 8.7, 9.4, 9.8], "r²SCAN+rVV10": [-0.3, 0.3, 9.4, 9.9, 10.3], "optB88-vdW": [-0.21, 0.36, 8.7, 9.4, 9.9], "RPBE": [-0.1, 0.44, 7.8, 8.6, 9.2], "bonds_at_the_saddle": "Mo–F 2.64 Å", "log10_prefactor": 12.5}, {"step": "Si* + F* → SiF*", "times": "3/2", "rev-vdW-DF2": [0.71, 1.21, 0.2, 2.4, 4.0], "r²SCAN+rVV10": [0.84, 1.36, -1.4, 1.1, 2.9], "optB88-vdW": [0.73, 1.22, 0.1, 2.3, 3.9], "RPBE": [0.64, 1.28, -0.5, 1.9, 3.5], "bonds_at_the_saddle": "F–Si 2.03 Å", "log10_prefactor": 13.1}, {"step": "SiF* + F* → SiF2*", "times": "3/2", "rev-vdW-DF2": [0.86, 1.04, 1.7, 3.6, 5.0], "r²SCAN+rVV10": [0.94, 1.14, 0.6, 2.7, 4.2], "optB88-vdW": [0.84, 1.03, 1.8, 3.7, 5.0], "RPBE": [0.95, 1.08, 1.3, 3.3, 4.7], "bonds_at_the_saddle": "Si–F 2.21 Å", "log10_prefactor": 12.7}, {"step": "SiF2* + F* → SiF3*", "times": "3/2", "rev-vdW-DF2": [0.66, 0.88, 3.5, 5.1, 6.3], "r²SCAN+rVV10": [0.7, 0.98, 2.4, 4.3, 5.6], "optB88-vdW": [0.62, 0.85, 3.8, 5.4, 6.5], "RPBE": [0.74, 0.93, 2.9, 4.7, 5.9], "bonds_at_the_saddle": "Si–F 2.08 Å", "log10_prefactor": 12.9}, {"step": "SiF3* + F* → SiF4*", "times": "3/2", "rev-vdW-DF2": [1.81, 1.94, -7.8, -4.1, -1.6], "r²SCAN+rVV10": [1.98, 2.07, -9.1, -5.2, -2.5], "optB88-vdW": [1.73, 1.88, -7.1, -3.5, -1.1], "RPBE": [1.39, 1.65, -4.7, -1.6, 0.6], "bonds_at_the_saddle": "F–Si 1.62 Å", "log10_prefactor": 13.0}, {"step": "SiF4* → SiF4(g)", "times": "3/2", "rev-vdW-DF2": [0.28, 0.28, 12.4, 12.7, 12.9], "r²SCAN+rVV10": [0.43, 0.43, 10.7, 11.3, 11.7], "optB88-vdW": [0.35, 0.35, 11.5, 12.0, 12.3], "RPBE": [-0.13, 0.0, 13.0, 13.1, 13.1], "log10_prefactor": 15.1}, {"step": "Mo* → Mo(s)", "reaction_energy_eV": {"rev-vdW-DF2": -0.52, "r²SCAN+rVV10": -0.58, "optB88-vdW": -0.5, "RPBE": -0.5}}]}, {"dose": "Si2H6", "sum": "3/4 Si2H6(g) → 9/4 H2(g) + 3/2 Si*", "steps": [{"step": "Si2H6(g) → Si2H6*", "times": "3/4", "rev-vdW-DF2": [-2.76, 0.0, 5.0, 5.0, 4.9], "r²SCAN+rVV10": [-3.17, 0.0, 5.0, 5.0, 4.9], "optB88-vdW": [-2.53, 0.0, 5.0, 5.0, 4.9], "RPBE": [-1.87, 0.0, 5.0, 5.0, 4.9]}, {"step": "Si2H6* → SiHSiH* + 4 H*, with no saddle by assumption", "times": "3/4", "note": "Many starts of Si2H6* fell apart as they relaxed on the learned potential PET-MAD, so the simulation lets it split and rejoin with no saddle, beside any path that has one. DFT didn't test that.", "reaction_energy_eV": {"rev-vdW-DF2": -3.93, "r²SCAN+rVV10": -4.36, "optB88-vdW": -3.76, "RPBE": -3.82}}, {"step": "SiHSiH* → 2 SiH*", "times": "3/4", "rev-vdW-DF2": [-0.26, 0.44, 8.2, 9.1, 9.7], "r²SCAN+rVV10": [-0.28, 0.53, 7.2, 8.2, 9.0], "optB88-vdW": [-0.25, 0.37, 8.9, 9.6, 10.1], "RPBE": [-0.16, 0.47, 7.8, 8.7, 9.4], "bonds_at_the_saddle": "Si–Si 4.04 Å", "log10_prefactor": 12.9}, {"step": "SiH* → Si* + H*", "times": "3/2", "rev-vdW-DF2": [-0.68, 0.03, 12.9, 12.9, 12.9], "r²SCAN+rVV10": [-0.74, 0.04, 12.7, 12.8, 12.8], "optB88-vdW": [-0.7, 0.03, 12.8, 12.9, 12.9], "RPBE": [-0.71, 0.03, 12.9, 12.9, 13.0], "bonds_at_the_saddle": "Si–H 1.81 Å", "log10_prefactor": 13.2}, {"step": "2 H* → H2*", "times": "9/4", "rev-vdW-DF2": [1.09, 1.13, 1.6, 3.8, 5.3], "r²SCAN+rVV10": [1.22, 1.23, 0.1, 2.6, 4.3], "optB88-vdW": [1.1, 1.15, 1.4, 3.6, 5.1], "RPBE": [1.1, 1.13, 1.5, 3.7, 5.2], "bonds_at_the_saddle": "H–H 1.11 Å", "log10_prefactor": 13.7}, {"step": "H2* → H2(g)", "times": "9/4", "rev-vdW-DF2": [0.44, 0.44, 10.3, 11.0, 11.5], "r²SCAN+rVV10": [0.57, 0.57, 8.9, 9.9, 10.5], "optB88-vdW": [0.41, 0.41, 10.6, 11.3, 11.8], "RPBE": [0.27, 0.27, 12.1, 12.5, 12.8], "log10_prefactor": 14.9}]}]}, "competing_reactions": {"fastest_steps_of_each_reactant_and_ligand": {"Si2H6*": [{"step": "Si2H6* → SiHSiH* + 4 H*, with no saddle by assumption", "values": "as above"}, {"step": "Si2H6* → Si2H6(g)", "rev-vdW-DF2": [2.76, 2.76, -13.0, -7.8, -4.2], "r²SCAN+rVV10": [3.17, 3.17, -17.4, -11.4, -7.3], "optB88-vdW": [2.53, 2.53, -10.5, -5.7, -2.4], "RPBE": [1.87, 1.87, -3.5, 0.1, 2.5], "log10_prefactor": 16.5}]}, "the_precursor_alone": {"about": "One dose and purge of the precursor on the clean face at 400 °C, in rev-vdW-DF2's simulation.", "gases_given_off_less_taken_up_per_nm2": {"MoF6(g)": -6.3, "MoF5(g)": 4.3, "MoF4(g)": 0.008}, "left_on_each_nm2": {"F*": 16}, "doubt": "For its gases to leave at 400 °C, the model's crowding has to weaken their binding: MoF5's by at least 2.1 eV. On a real face they may stay, or react in another way.", "one_of_its_routes": "MoF6(g) → MoF5(g) + F*", "steps": [{"step": "MoF6(g) → MoF4* + 2 F*", "values": "as above"}, {"step": "MoF4* + F* → MoF5*, with no saddle by assumption", "note": "Many starts of MoF5* fell apart as they relaxed on the learned potential PET-MAD, so the simulation lets it split and rejoin with no saddle, beside any path that has one. DFT didn't test that.", "reaction_energy_eV": {"rev-vdW-DF2": 1.45, "r²SCAN+rVV10": 1.57, "optB88-vdW": 1.43, "RPBE": 1.4}}, {"step": "MoF5* → MoF5(g)", "rev-vdW-DF2": [4.74, 4.74, -31.0, -22.4, -16.4], "r²SCAN+rVV10": [5.25, 5.25, -36.4, -26.8, -20.2], "optB88-vdW": [4.81, 4.81, -31.7, -23.0, -16.8], "RPBE": [3.26, 3.26, -15.2, -9.3, -5.2], "log10_prefactor": 19.3}]}, "by_thermodynamics": {"about": "Each reactant's most favourable overall reaction by itself or with the film, whatever its rate, among the calculated solids and this network's gases, by rev-vdW-DF2's free energy at 300 °C.", "MoF6": "none", "Si2H6": {"reaction": "6 Mo(s) + Si2H6(g) → 2 Mo3Si(s) + 3 H2(g)", "electronic energy, and free energy at 200, 300 and 400 °C with each gas at 1 bar, in eV": {"rev-vdW-DF2": [-2.99, -3.95, -4.12, -4.3], "r²SCAN+rVV10": [-3.22, -4.17, -4.35, -4.53], "optB88-vdW": [-2.51, -3.47, -3.64, -3.82], "RPBE": [-2.61, -3.56, -3.74, -3.92]}, "agreement": "The functionals agree on the sign at 300 °C, where they differ by up to 0.71 eV, or 18% of its mean size."}}, "decomposition_in_the_gas": {"method": "Single points in Gaussian bases in our DFT code, on PBE0-D3(BJ) structures, for the single steps that a search with the learned potential OrbMol-v2 found likeliest. Saddles have transition-state theory's rates, and bonds that break without one a ceiling, from rejoining at every collision. The rates are for 10 Pa of the vapour in 100 Pa of N2, and are forward ones alone, so less is lost where the products rejoin. Surfaces, chains and routes of several steps aren't counted, and can be far faster. Against 5 measured rates of silanes' and aluminium alkyls' eliminations at high pressure, the rates were off by a mean factor of 18.1 in ωB97M-V, 19.8 in PBE0-D3(BJ) and 86.0 in r²SCAN-D4. As free-energy barriers, in ωB97M-V, 8 differences between them of over 0.2 eV (0.68 on average) were 29% off, and 100% had the right sign. So ωB97M-V missed our pass mark (tenfold, with differences under 50% off and 85% right in sign). No transition metal's rate was checked, nor the slowing at low pressure. These rates aren't in the simulation.", "MoF6": {"fastest_at_400_°C": "MoF6 → MoF5 + F", "log10 of a ceiling on the calculated channels' forward rate per second at 200, 300 and 400 °C": {"ωB97M-V": [-19.4, -12.8, -8.2], "PBE0-D3(BJ)": [-20.0, -13.2, -8.6], "r²SCAN-D4": [-26.0, -18.2, -12.8], "ωB97M(2)": [-21.4, -14.5, -9.6], "CCSD(T)": [-19.9, -13.2, -8.6]}}, "Si2H6": {"fastest_at_400_°C": "Si2H6 → SiH4 + SiH2", "doubts": ["Some of these results are doubtful; see the notes after them."], "log10 of the calculated channels' forward rate per second at 200, 300 and 400 °C": {"ωB97M-V": [-7.6, -3.8, -1.2], "PBE0-D3(BJ)": [-9.8, -5.4, -2.5], "r²SCAN-D4": [-9.9, -5.5, -2.6], "ωB97M(2)": [-8.0, -4.1, -1.5], "CCSD(T)": [-8.0, -4.1, -1.5]}, "notes_on_the_results": {"doubts": ["This molecule is one of the check's. At 327 °C and high pressure, ωB97M-V's rate for single molecules is 25 times too fast."]}}}}, "simulated_growth": {"about": "Simulated every 25 °C. Growth is the metal's atoms a nm² in the last cycle, and counts from 0.15. It's unlimited, as in chemical vapour deposition, if it's over 30 or if a dose of the precursor by itself still deposits over a quarter as much after 200 to 1,900 s of it, on the shared steps, which lack any traps or routes that this cycle's add. That deposit may then still be changing, by tenfold or more. What one reactant deposits otherwise is named at about that share, and etching is a net loss of the metal. Such rates assume an endless supply of gas. Self-limited growth needn't be saturated, since the cycle may clear the residues that stop a reactant by itself. A window is where growth is self-limited, the metal's share of the deposit is within 9 at.% of the film's, the precursor doesn't go on depositing with its residues, and no foreign solid is named. One is named only if it's favoured at the end of every dose (in unlimited growth, of the precursor's), among the elements and the incomplete set of compounds, nearly all binary, that were calculated. The face also has to hold over one atom a nm² of each of its foreign elements, even if only in whole ligands, so a solid may be favoured within a window too. Of several, the one that gains most for each of its atoms is named, though another may be more stable. All four functionals put every checked deposition from a halide, a carbonyl or RuO4 too far uphill, by about half of its enthalpy's mean size, so a lack of growth, or etching, may be false even where they agree.", "doubt": "In the model all sites are alike, and each fragment and top has the best place that was found, so on this face every site can act as the step's edge, and the terraces have no paths of their own. MoF4 or MoF5 leaves as fast as its vapour pressure in the model allows at 50 to 75 and 200 °C in r²SCAN+rVV10; 50 °C in optB88-vdW. That rate is an upper bound, and the pressure can be several powers of ten off, so any etching, onset or end of growth there is unsure. Up to 400 °C the film is etched as MoF5 in only some functionals (350 to 375 °C in RPBE), so that may be their error. Up to 400 °C the film is etched as MoF4 in only some functionals (400 °C in RPBE), so that may be their error. Whether rev-vdW-DF2 has a window rests on which adsorbates are assumed to crowd each other.", "rev-vdW-DF2": {"outcomes": {"50 to 575 °C": "self-limited growth", "600 to 650 °C": "etching"}, "°C": [100, 150, 200, 250, 300, 350, 400], "Mo in a cycle": [1.7, 7.5, 9.2, 9.3, 9.3, 9.3, 9.4], "Mo from the precursor alone": [0, 0, 0, 0, 0, 0, 0]}, "r²SCAN+rVV10": {"outcomes": {"50 °C": "self-limited growth, with solid Mo5Si3 favoured", "75 to 650 °C": "self-limited growth"}, "°C": [100, 150, 200, 250, 300, 350, 400], "Mo in a cycle": [1.5, 0.76, 7.8, 8.8, 9.4, 9.6, 9.6], "Mo from the precursor alone": [0, 0, 0, 0, 0, 0, 0]}, "optB88-vdW": {"outcomes": {"50 to 575 °C": "self-limited growth", "600 to 650 °C": "etching"}, "°C": [100, 150, 200, 250, 300, 350, 400], "Mo in a cycle": [4.4, 7.5, 9.4, 9.3, 9.2, 9.2, 9.2], "Mo from the precursor alone": [0, 0, 0, 0, 0, 0, 0]}, "RPBE": {"outcomes": {"50 to 325 °C": "self-limited growth", "350 to 650 °C": "etching"}, "°C": [100, 150, 200, 250, 300, 350, 400], "Mo in a cycle": [0.73, 3.5, 7.9, 8.8, 7.0, -19, -48000], "Mo from the precursor alone": [0, 0, 0, -0.02, -1.0, -26, -48000]}, "rev-vdW-DF2, if every adsorbate crowds every other": {"50 to 400 °C": "no growth of Mo, with solid MoF3 favoured", "425 to 450 °C": "no growth of Mo", "475 to 575 °C": "self-limited growth", "600 to 650 °C": "etching"}, "rev-vdW-DF2, if a metal atom can join or leave the film with one halogen, as at a kink": {"50 to 425 °C": "self-limited growth", "450 to 650 °C": "etching"}}, "one_simulated_cycle": {"about": "Cycle 3 of rev-vdW-DF2's simulation at 225 °C, on each nm². Only the largest amounts are given.", "doses": [{"dose": "MoF6", "gases_given_off_less_taken_up": {"MoF6(g)": -20, "SiF4(g)": 11, "MoF5(g)": 10, "SiF2(g)": 4.8, "SiHF3(g)": 0.58}, "left_after_its_purge": {"F*": 16}}, {"dose": "Si2H6", "gases_given_off_less_taken_up": {"H2(g)": 30, "Si2H6(g)": -10, "SiF2(g)": 3.0, "SiHF3(g)": 1.5, "SiH2F2(g)": 0.14}, "left_after_its_purge": {"Si*": 16, "F*": 5.4, "H*": 0.58}}]}, "simulated_window_up_to_400_°C": {"rev-vdW-DF2": "50 to 400 °C", "r²SCAN+rVV10": "75 to 400 °C", "optB88-vdW": "50 to 400 °C", "RPBE": "50 to 325 °C", "agreement": "All have one, and share 75 to 325 °C.", "rev-vdW-DF2, if every adsorbate crowds every other": "none", "rev-vdW-DF2, if the steps whose tops weren't found have no barrier": "50 to 400 °C", "rev-vdW-DF2, if a metal atom can join or leave the film with one halogen, as at a kink": "50 to 400 °C", "caveat": "Within rev-vdW-DF2's window, a long dose of the precursor by itself favours solid MoF3. It might go on decomposing on that solid, which the model can't show, so a real window may end far lower.", "solids_within_a_cycle": "At 225 °C rev-vdW-DF2 favours solid MoF3 after MoF6, by 0.09 eV an atom; and MoSi2 after Si2H6, by 1.07 eV an atom. The model keeps such atoms on top, for another dose to remove, so a real film may be less pure, or that solid.", "self-limited growth, without the window's other conditions": {"rev-vdW-DF2": "50 to 400 °C", "r²SCAN+rVV10": "50 to 400 °C", "optB88-vdW": "50 to 400 °C", "RPBE": "50 to 325 °C"}}}